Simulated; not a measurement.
{"formula": "KCu2H3P2O8F2", "space_group": "C2/m", "property": "electric field gradients and quadrupole couplings", "method": {"name": "r²SCAN+U (U = 3 eV on Cu)", "program": "dft", "known_error": "In our tests on 74 crystals, none a known magnet or with a U, 83 quadrupole couplings lay typically 10% from the measured ones, but small ones can be far off, and in four salts with nearly degenerate d orbitals Fe's Mössbauer splittings were mostly 1.6 to 3 times too large."}, "notes": ["The gradients are for atoms at rest. Vzz is the tensor's principal value of largest size. A coupling is the size of eQVzz/h, for the isotope's tabulated quadrupole moment Q (Stone, IAEA, INDC(NDS)-0833, 2021). A site's number counts its element's sites in the structure's order.", "The gradients are those of the magnetic state, whose order, uneven filling of the orbitals or slight distortion can give a site a gradient or an asymmetry that the structure's symmetry forbids. Where it makes a site's atoms differ, the largest is given. An NQR line leaves out the hyperfine field of that order, which would split it.", "Our tests had no ²H. Where water or a CH₃, NH₃ or NH₄ group turns, a measured coupling is an average, and can be far smaller.", "The remaining notes are on the crystal's structure and ground state.", "In our tests on ten oxides and oxychlorides of divalent Cu, the gap in r²SCAN with a U missed measured ones by 0.4 eV on average, and was from 1.0 too narrow to 0.4 too wide.", "r²SCAN+U can choose the wrong magnetic order, or give one to a crystal that really has none."], "caution": "Some of these results are doubtful; see the notes after them.", "values": {"sites": {"K": {"Vzz_1e21_V_per_m2": -2.12, "asymmetry": 0.61, "isotope": "39K", "quadrupole_coupling_size_MHz": 3.1, "highest_NQR_line_MHz": 1.64}, "Cu": {"Vzz_1e21_V_per_m2": -20.9, "asymmetry": 0.21, "Vzz_axis": "at 88° to its shortest bond (to O)", "isotope": "63Cu", "quadrupole_coupling_size_MHz": 111, "highest_NQR_line_MHz": 55.9}, "H1": {"Vzz_1e21_V_per_m2": 0.27, "asymmetry": 0.93, "isotope": "2H", "quadrupole_coupling_size_MHz": 0.019, "highest_NQR_line_MHz": 0.018}, "H2": {"Vzz_1e21_V_per_m2": 4.15, "asymmetry": 0.03, "isotope": "2H", "quadrupole_coupling_size_MHz": 0.287, "highest_NQR_line_MHz": 0.217}, "P": {"Vzz_1e21_V_per_m2": 8.76, "asymmetry": 0.22}, "O1": {"Vzz_1e21_V_per_m2": 9.38, "asymmetry": 0.32, "isotope": "17O", "quadrupole_coupling_size_MHz": 5.81, "highest_NQR_line_MHz": 1.71}, "O2": {"Vzz_1e21_V_per_m2": 8.47, "asymmetry": 0.03, "isotope": "17O", "quadrupole_coupling_size_MHz": 5.24, "highest_NQR_line_MHz": 1.57}, "O3": {"Vzz_1e21_V_per_m2": 9.09, "asymmetry": 0.69, "isotope": "17O", "quadrupole_coupling_size_MHz": 5.62, "highest_NQR_line_MHz": 1.57}, "F": {"Vzz_1e21_V_per_m2": 16.8, "asymmetry": 0.03}}}, "structure": {"cell": {"a": 9.064, "b": 6.356, "c": 7.802, "beta": 118.01}, "sites": [["K", "2a", 0, 0, 0], ["Cu", "4f", 0.25, 0.25, 0.5], ["H", "2c", 0, 0, 0.5], ["H", "4i", 0.1959, 0, 0.7084], ["P", "4i", 0.4347, 0, 0.2394], ["O", "4i", 0.1509, 0, 0.5688], ["O", "4i", 0.3129, 0, 0.3196], ["O", "8j", 0.0349, 0.299, 0.2715], ["F", "4i", 0.317, 0, 0.0083]], "relaxed_in": "r²SCAN+U (U = 3 eV on Cu)", "starting_structure": "a calculated one from the Materials Project"}, "ground_state": {"method": "r²SCAN+U", "program": "dft", "energy_above_hull_meV_per_atom": 2, "magnetic_order": "antiferromagnetic", "kind_of_order_is_decided_in_this_method": false}, "notes_on_the_results": {"notes": ["By Löwdin's projections, Cu's d orbitals hold 9.22 electrons, and dxy + dx²−y² − (dxz + dyz)/2 − dz² is −0.72, with z along the axis of Vzz. These counts move charge from anions to cations, so they compare only between sites with like neighbours, and to about 0.03 electron. A positive imbalance makes Vzz more positive, but uneven p orbitals, which aren't counted, often outweigh it.", "Where the asymmetry is near 1, Vzz's sign and axis say little.", "The remaining notes are on the crystal's structure and ground state.", "The magnetic order is undecided, since the lowest states are too close to rank with confidence.", "The gap depends on the order: in r²SCAN+U and on the same k-points, another state, with a net moment of 2.0 μB per formula unit, has a gap that is 0.27 eV narrower.", "The electrons with a U may settle in several states, and this is the lowest that a search found in this cell."]}, "run_times": {"this_property": ["r²SCAN+U single point with electric field gradients (18 atoms, 192 k-points, spin-polarised): 40 s on 16 vCPUs (AMD EPYC).", "r²SCAN+U single point (18 atoms, 192 k-points, spin-polarised): 71 s on 16 vCPUs (AMD EPYC).", "Together these used 30 vCPU-minutes."]}}